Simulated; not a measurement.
{"formula": "AuAlCr4S8", "space_group": "F-43m", "property": "magnetic ordering temperature, exchange couplings and magnons", "method": {"name": "r²SCAN fit to collinear orders' energies, with a classical Monte Carlo", "program": "The DFT code and UppASD 6.0.2", "known_error": "On insulators in our tests, it came within a quarter of the measured ordering temperature for 8 of 17, and was mostly too high."}, "notes": ["The couplings are from the energies of collinear orders, with the relaxed crystal held. 11 runs were made, in cells of up to 28 atoms. The k-meshes have 25 to 64 points. The order's distortion, which is averaged out of the structure, is left out of these runs too. It lowers the calculated order, so the model can understate that order's stability and its ordering temperature.", "The Curie–Weiss temperature is much rougher than an ordering temperature, and can have the wrong sign where couplings compete.", "A coupling's neighbours are the number of such pairs that an atom of its first site has, on average.", "With the same couplings, quantum spins S would have mean-field and Curie–Weiss temperatures (S + 1)/S times as large as these classical ones.", "For Cr, Mn, Fe and Ni, r²SCAN's couplings are about 1.2 to 2.2 times too strong (judging by Alaei et al., arXiv:2504.15764). Classical spins order too low, which partly hides that in the temperature.", "The values leave out spin–orbit coupling.", "The remaining notes are on the crystal's structure and ground state.", "r²SCAN can choose the wrong magnetic order, or give one to a crystal that really has none."], "caution": "Some of these results are doubtful; see the notes after them.", "values": {"neel_temperature_K": null, "mean_field_temperature_K": 246, "curie_weiss_temperature_K": 210, "model_keeps_the_order": true, "magnon_bandwidth_meV": 59, "fastest_magnon_speed_km_per_s": 2.4, "mean_spins_with_what_they_induce_μB": {"Cr": 3.0}, "chief_couplings": [{"pair": "Cr–Cr", "distance_Å": 3.48, "neighbours": 3, "spins": "parallel", "J_meV": 20.4}, {"pair": "Cr–Cr", "distance_Å": 6.16, "neighbours": 12, "spins": "67% opposed", "J_meV": 0.22}, {"pair": "Cr–Cr", "distance_Å": 7.12, "neighbours": 6, "spins": "67% opposed", "J_meV": -1.0}, {"pair": "Cr–Cr", "distance_Å": 7.12, "neighbours": 6, "spins": "67% opposed", "J_meV": -0.6}]}, "structure": {"cell": {"a": 10.063}, "sites": [["Au", "4a", 0, 0, 0], ["Al", "4c", 0.25, 0.25, 0.25], ["Cr", "16e", 0.6276, 0.6276, 0.6276], ["S", "16e", 0.3817, 0.3817, 0.3817], ["S", "16e", 0.8614, 0.8614, 0.8614]], "relaxed_in": "r²SCAN", "starting_structure": "a guess, made by putting other elements into another crystal's structure, and relaxing or resizing it with learned potentials"}, "ground_state": {"method": "r²SCAN", "program": "dft", "energy_above_hull_meV_per_atom": 12, "magnetic_order": "antiferromagnetic"}, "notes_on_the_results": {"notes": ["They are fitted to E = −Σ J e·e over pairs of unit vectors, so a positive J favours parallel spins. There are 5 couplings, out to 7.1 Å, which take in those of longer bonds. Of the couplings, 1 is too small to tell from none, and taken as none. The fit misses the energies by 0.63 meV per spin, where those energies span 48 meV per spin. So large a misfit could hide weak couplings that matter, so the results are rough.", "All of one atom's couplings add up to: Cr +63.6 meV. In such a sum each counts as positive where it favours this order. In the model, parallel spins lie 4.6 meV per spin above this order, with the structure held.", "In the model this order is stable against every small turn, so no spiral, canting or other order lies lower.", "In a classical Monte Carlo (UppASD) it orders at 13 K, against 246 K in mean field. In two directions or three the order has next to no stiffness against a slow twist, since its couplings are weak there, or cancel. The Monte Carlo's figure then rests on what little holds the order together, and on the shape of the sample that was simulated, so it isn't given as a value. Whether and where the real crystal orders would also depend on quantum fluctuations and on the anisotropy, which is left out.", "The magnons are from linear spin-wave theory without anisotropy. The long waves' speed in the slowest direction couldn't be settled.", "The remaining notes are on the crystal's structure and ground state.", "In its magnetic order, a distortion strains the crystal by up to 0.3%, which is averaged out in the structure that is given.", "Without a U, the gap in r²SCAN of a compound with moments on an open d shell can be several times too narrow."]}, "run_times": {"this_property": ["r²SCAN single point, 8 runs (spin-polarised): from 17 s (14 atoms, 4×4×4 k-mesh) to 58 s (28 atoms, 36 k-points) on 4 vCPUs (AMD EPYC), summing to 4.5 min.", "r²SCAN single point, 3 runs (28 atoms, spin-polarised): from 15 s (36 k-points) to 20 s (25 k-points) on 16 vCPUs (AMD EPYC), summing to 55 s.", "UppASD, classical Heisenberg Monte Carlo temperature scan with the model's ground state and spin waves (8 spins and 108 couplings per cell, supercells of some thousands of spins): 23 s on 16 vCPUs (Intel Xeon).", "Together these used 39 vCPU-minutes."]}}